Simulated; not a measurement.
{"formula": "Na2AgPaCl8", "space_group": "P2/m", "property": "electric field gradients and quadrupole couplings", "method": {"name": "r²SCAN+rVV10", "program": "dft", "known_error": "In our tests on 74 crystals, 83 quadrupole couplings of various elements lay typically 10% from the measured ones, and within 25% four times in five, though small ones can be far off."}, "notes": ["The gradients are for atoms at rest. Vzz is the tensor's principal value of largest size. A coupling is the size of eQVzz/h, for the isotope's tabulated quadrupole moment Q (Stone, IAEA, INDC(NDS)-0833, 2021). A site's number counts its element's sites in the structure's order.", "Spin–orbit coupling is left out, which can move the gradients at and beside Pa. In our tests it moved some heavy elements' by next to nothing, and Bi's in Bi₂Se₃ by over half.", "The remaining notes are on the crystal's structure and ground state.", "Few compounds of Pa have been made, so a missing competing phase is likelier than usual.", "Where empty 5f levels set the gap, that in r²SCAN+rVV10 can be far narrower than a hybrid functional's, and we haven't tested it against measurement.", "With spin–orbit coupling a gap in r²SCAN+rVV10 is usually too narrow, so it needn't be nearer the real one than the gap without."], "values": {"sites": {"Na": {"Vzz_1e21_V_per_m2": 0.7, "asymmetry": 0.14, "isotope": "23Na", "quadrupole_coupling_size_MHz": 1.75, "highest_NQR_line_MHz": 0.879}, "Ag": {"Vzz_1e21_V_per_m2": -16.1, "asymmetry": 0.22}, "Pa": {"Vzz_1e21_V_per_m2": null}, "Cl1": {"Vzz_1e21_V_per_m2": 9.68, "asymmetry": 0.39, "Vzz_axis": "towards a neighbouring Ag", "isotope": "35Cl", "quadrupole_coupling_size_MHz": 19.1, "highest_NQR_line_MHz": 9.81}, "Cl2": {"Vzz_1e21_V_per_m2": 4.56, "asymmetry": 0.5, "Vzz_axis": "towards a neighbouring Pa", "isotope": "35Cl", "quadrupole_coupling_size_MHz": 9.01, "highest_NQR_line_MHz": 4.69}, "Cl3": {"Vzz_1e21_V_per_m2": 4.02, "asymmetry": 0.59, "Vzz_axis": "towards a neighbouring Pa", "isotope": "35Cl", "quadrupole_coupling_size_MHz": 7.95, "highest_NQR_line_MHz": 4.2}}}, "structure": {"cell": {"a": 6.055, "b": 8.529, "c": 6.389, "beta": 94.02}, "sites": [["Na", "2i", 0, 0.2229, 0], ["Ag", "1g", 0.5, 0, 0.5], ["Pa", "1h", 0.5, 0.5, 0.5], ["Cl", "2m", 0.2429, 0, 0.193], ["Cl", "2n", 0.2394, 0.5, 0.1638], ["Cl", "4o", 0.2658, 0.288, 0.6563]], "relaxed_in": "r²SCAN+rVV10", "starting_structure": "a calculated one from the Alexandria database"}, "ground_state": {"method": "r²SCAN+rVV10", "program": "dft", "energy_above_hull_meV_per_atom": 60, "magnetic_order": "none"}, "notes_on_the_results": {"notes": ["In 10²¹ V/m², Vzz comes out as +4.68 (asymmetry 0.71) at Pa. That isn't given as a value, since the f shell may be partly filled, and this calculation can't be relied on for which of its orbitals are filled.", "By Löwdin's projections, Cl1's p orbital along the axis of Vzz holds 1.80 electrons, and the two across it 1.96 each on average; Cl2's p orbital along the axis of Vzz holds 1.71 electrons, and the two across it 1.83 each on average; Cl3's p orbital along the axis of Vzz holds 1.70 electrons, and the two across it 1.80 each on average. These counts move charge from anions to cations, so they compare only between sites with like neighbours, and to about 0.03 electron. In our tests an imbalance of under 0.2 electron followed the gradient poorly."]}, "run_times": {"this_property": ["r²SCAN+rVV10 single point with electric field gradients (12 atoms, 108 k-points): 9 s on 16 vCPUs (Intel Xeon).", "r²SCAN+rVV10 single point (12 atoms, 108 k-points): 17 s on 16 vCPUs (Intel Xeon).", "Together these used 6.9 vCPU-minutes."]}}